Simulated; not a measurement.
{"formula": "Na3Y2PuTe6", "space_group": "C2/m", "property": "magnetic ordering temperature, exchange couplings and magnons", "method": {"name": "r²SCAN+rVV10 fit to collinear orders' energies, with a classical Monte Carlo", "program": "The DFT code and UppASD 6.0.2", "known_error": "Our tests had too few crystals with such spins to give its error."}, "notes": ["These values belong to the calculated collinear order, which may well not be the real one, and another order would have others.", "The couplings are from the energies of collinear orders, with the relaxed crystal held. 10 runs were made, in cells of up to 24 atoms. The k-meshes have 30 to 32 points.", "The Curie–Weiss temperature is much rougher than an ordering temperature, and can have the wrong sign where couplings compete.", "With the same couplings, quantum spins S would have mean-field and Curie–Weiss temperatures (S + 1)/S times as large as these classical ones.", "The remaining notes are on the crystal's structure and ground state.", "A partly filled 5f shell has several states in r²SCAN, and a calculation can end in one that is up to 0.1 eV per atom above the lowest, with another gap and another ranking of the magnetic orders.", "With moments on an open 5f shell, the gap in r²SCAN+rVV10 was typically one to two thirds of HSE06's in our tests, both without spin–orbit coupling, which may narrow them.", "r²SCAN+rVV10 can choose the wrong magnetic order, or give one to a crystal that really has none."], "caution": "Some of these results are doubtful; see the notes after them.", "values": {"neel_temperature_K": null}, "structure": {"cell": {"a": 7.666, "b": 13.359, "c": 7.834, "beta": 109.24}, "sites": [["Na", "2a", 0, 0, 0], ["Na", "4g", 0, 0.3354, 0], ["Y", "4h", 0, 0.1668, 0.5], ["Pu", "2d", 0, 0.5, 0.5], ["Te", "4i", 0.2408, 0, 0.7368], ["Te", "8j", 0.2481, 0.3305, 0.737]], "relaxed_in": "r²SCAN+rVV10", "starting_structure": "a calculated one from the Alexandria database"}, "ground_state": {"method": "r²SCAN+rVV10", "program": "dft", "energy_above_hull_meV_per_atom": 0, "magnetic_order": "antiferromagnetic"}, "notes_on_the_results": {"notes": ["Because of the f moments of Pu, none of the figures below is given as a value.", "They are fitted to E = −Σ J e·e over pairs of unit vectors, so a positive J favours parallel spins. There are 4 couplings, out to 9.0 Å, which take in those of longer bonds. Of the couplings, 1 is too small to tell from none, and taken as none. The fit misses the energies by 0.06 meV per spin, where those energies span 1.1 meV per spin. So large a misfit could hide weak couplings that matter, so the results are rough. The spins are Pu 5.0 μB, by the orders' net moments. Spin–orbit coupling is left out, and the functional describes the f moments of Pu badly, so what follows may be far from the truth.", "The chief couplings in meV, each with the first atom's number of such neighbours and how their spins lie: Pu–Pu −0.19 (2 at 7.67 Å, opposed), −0.05 (4 at 7.70 Å, half opposed), −0.29 (2 at 8.98 Å, opposed).", "All of one atom's couplings add up to: Pu +0.96 meV. In such a sum each counts as positive where it favours this order. In the model, parallel spins lie 1.1 meV per spin above this order, with the structure held.", "Cooled in UppASD, the model ends in a spiral or canted state, 0.01 meV per spin below this order. That gain is 1.3% of the cooled state's energy. In that state the Pu–Pu pairs at 7.70 Å that are parallel in this order have a mean cosine of −0.14, and the Pu–Pu pairs at 7.70 Å that are opposed in this order have a mean cosine of −0.09. The gain is under twice what the fit misses its own energies by, so it doesn't show which state is really lower.", "In a classical Monte Carlo (UppASD) the cooled state orders at 1.8 K, against 3.7 K in mean field. That state isn't the collinear order that was calculated. The order's stiffness depends on distant couplings, which stand in for all longer ones, so the Monte Carlo's figure is rough. The Curie–Weiss temperature is −4.5 K for these classical spins.", "The remaining notes are on the crystal's structure and ground state.", "The ground state's moments on plutonium are the spins alone, without the orbital moments that spin–orbit coupling brings. The real moments on plutonium, and their order, may be quite different, or they may vanish."]}, "run_times": {"this_property": ["r²SCAN+rVV10 single point, 10 runs (24 atoms, spin-polarised): from 87 s (30 k-points) to 4.3 min (32 k-points) on 16 vCPUs (Intel Xeon), summing to 26 min.", "UppASD, classical Heisenberg Monte Carlo temperature scan with the model's ground state (2 spins and 8 couplings per cell, supercells of some thousands of spins): 2.1 min on 16 vCPUs (AMD EPYC).", "Together these used 7.5 vCPU-hours."]}}